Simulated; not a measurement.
{"formula": "Mn2NiCuSb2", "space_group": "R3m", "property": "electric field gradients and quadrupole couplings", "method": {"name": "r²SCAN", "program": "our DFT code", "known_error": "In our tests on 74 crystals, none a known magnet or with a U, 83 quadrupole couplings lay typically 10% from the measured ones, but small ones can be far off, and in four salts with nearly degenerate d orbitals Fe's Mössbauer splittings were mostly 1.6 to 3 times too large."}, "notes": ["The gradients are for atoms at rest. Vzz is the tensor's principal value of largest size. A coupling is the size of eQVzz/h, for the isotope's tabulated quadrupole moment Q (Stone, IAEA, INDC(NDS)-0833, 2021). A site's number counts its element's sites in the structure's order.", "Spin–orbit coupling is left out, which can move the gradients at and beside Sb. In our tests it moved some heavy elements' by next to nothing, and Bi's in Bi₂Se₃ by over half.", "The gradient at Ni is less sure than the known error says. In our repeats of gradients over 0.3 × 10²¹ V/m² that passed our other checks, our DFT code's and VASP's sizes differed by over a quarter at 17 of 48 sites of Ni and 12 of 44 of Ir, against 4% of all others.", "The gradients are those of the magnetic state, whose order, uneven filling of the orbitals or slight distortion can give a site a gradient or an asymmetry that the structure's symmetry forbids. Where it makes a site's atoms differ, the largest is given. An NQR line leaves out the hyperfine field of that order, which would split it.", "The remaining notes are on the crystal's structure and ground state.", "r²SCAN can give a metal moments that are too large, or that the real one lacks, and can choose the wrong order.", "r²SCAN's large moments on Mn made several metals' volumes over 5% too large in our tests."], "caution": "Some of these results are doubtful; see the notes after them.", "structure": {"cell": {"a": 4.235, "c": 20.768}, "sites": [["Mn", "3a", 0, 0, 0], ["Mn", "3a", 0, 0, 0.4942], ["Ni", "3a", 0, 0, 0.1215], ["Cu", "3a", 0, 0, 0.6224], ["Sb", "3a", 0, 0, 0.2446], ["Sb", "3a", 0, 0, 0.7493]], "relaxed_in": "r²SCAN", "starting_structure": "a calculated one from the Materials Project"}, "values": {"sites": {"Mn1": {"Vzz_1e21_V_per_m2": -1.93, "asymmetry": 0.0, "isotope": "55Mn", "quadrupole_coupling_size_MHz": 15.4, "highest_NQR_line_MHz": 4.62}, "Mn2": {"Vzz_1e21_V_per_m2": 2.01, "asymmetry": 0.0, "isotope": "55Mn", "quadrupole_coupling_size_MHz": 16.0, "highest_NQR_line_MHz": 4.81}, "Ni": {"Vzz_1e21_V_per_m2": 0.27, "asymmetry": 0.0, "isotope": "61Ni", "quadrupole_coupling_size_MHz": 1.07, "highest_NQR_line_MHz": 0.537}, "Cu": {"Vzz_1e21_V_per_m2": -0.04, "asymmetry": 0.0, "Vzz_axis": "along c (along its bonds to Mn and Sb)", "isotope": "63Cu", "quadrupole_coupling_size_MHz": 0.237, "highest_NQR_line_MHz": 0.118}, "Sb1": {"Vzz_1e21_V_per_m2": -3.18, "asymmetry": 0.0, "isotope": "121Sb", "quadrupole_coupling_size_MHz": 41.8, "highest_NQR_line_MHz": 12.5}, "Sb2": {"Vzz_1e21_V_per_m2": 4.42, "asymmetry": 0.0, "isotope": "121Sb", "quadrupole_coupling_size_MHz": 58.0, "highest_NQR_line_MHz": 17.4}}}, "ground_state": {"method": "r²SCAN", "program": "our DFT code", "energy_above_hull_meV_per_atom": 2, "magnetic_order": "ferromagnetic"}, "notes_on_the_results": {"notes": ["At Cu, a coarser mesh of k-points changes the gradient by 78%.", "By Löwdin's projections, Cu's d orbitals hold 9.73 electrons, and dxy + dx²−y² − (dxz + dyz)/2 − dz² is 0.00, with z along the axis of Vzz. These counts move charge from anions to cations, so they compare only between sites with like neighbours, and to about 0.03 electron. A positive imbalance makes Vzz more positive, but uneven p orbitals, which aren't counted, often outweigh it.", "At Mn1, Mn2, Ni, Sb1 and Sb2, a coarser mesh of k-points may change the gradient by up to a quarter, or by 0.04 × 10²¹ V/m² where it is small."]}, "run_times": {"this_property": ["Our DFT code, r²SCAN single point with electric field gradients, 2 runs (6 atoms, spin-polarised): 66 s (1,728 k-points) and 1.9 min (4,000 k-points) on 16 vCPUs (AMD EPYC).", "Our DFT code, r²SCAN single point (6 atoms, 864 k-points, spin-polarised): 99 s on 4 vCPUs (AMD EPYC).", "Together these used 54 vCPU-minutes."]}}